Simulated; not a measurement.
{"formula": "BPN3H9", "space_group": "P2_1/c", "property": "spin–orbit splittings at the band edges", "method": {"name": "r²SCAN with spin–orbit coupling", "program": "dft", "known_error": "In our tests on 11 semiconductors with no atom heavier than tellurium, r²SCAN's split-off energies were typically 5% under the measured ones (in Carrier and Wei, arXiv:cond-mat/0403409), while its gaps are usually too narrow, and its spin splittings have had only one test against measurement (Sakano et al., arXiv:1205.3005)."}, "notes": ["The bands, and so the gap, were made self-consistent with spin–orbit coupling, with no atom moved.", "The crystal has an inversion, which with time reversal keeps every level twofold, so no band's spins are split.", "Coordinates of k are in the reciprocal axes of the conventional cell.", "The remaining notes are on the crystal's structure and ground state.", "In a crystal of molecules, the gap in r²SCAN+rVV10 was typically 35 to 45% narrower than by G₀W₀ in our tests."], "structure": {"cell": {"a": 9.066, "b": 9.203, "c": 5.987, "beta": 100.39}, "sites": [["B", "4e", 0.2297, 0.0369, 0.0546], ["P", "4e", 0.2453, 0.5489, 0.8456], ["N", "4e", 0.0891, 0.6395, 0.8572], ["N", "4e", 0.2971, 0.083, 0.5333], ["N", "4e", 0.3717, 0.6737, 0.9492], ["H", "4e", -0.0076, 0.5956, 0.7724], ["H", "4e", 0.0785, 0.6908, 1.0037], ["H", "4e", 0.1425, 0.1376, 0.0565], ["H", "4e", 0.18, 0.5524, 0.412], ["H", "4e", 0.2522, 0.1828, 0.4936], ["H", "4e", 0.3015, 0.0593, 0.7004], ["H", "4e", 0.3547, 0.0792, 0.0397], ["H", "4e", 0.359, 0.7325, 0.3584], ["H", "4e", 0.4802, 0.6388, 0.9645]], "relaxed_in": "r²SCAN+rVV10", "starting_structure": "a measured one from the Crystallography Open Database"}, "values": {"r²SCAN_gap_without_the_coupling_eV": 5.68, "r²SCAN_gap_with_the_coupling_eV": 5.68, "valence_top_at": "near k = (0.33, 0, −0.04)", "conduction_bottom_at": "Γ", "valence_spin_splitting_meV": 0, "valence_spin_splitting_coefficient_α_eV_Å": 0, "conduction_spin_splitting_meV": 0, "conduction_spin_splitting_coefficient_α_eV_Å": 0}, "ground_state": {"method": "r²SCAN+rVV10", "program": "dft", "energy_above_hull_meV_per_atom": 88, "magnetic_order": "none"}, "notes_on_the_results": {"notes": ["Without the coupling, neither edge is a threefold level that lies clear of the other bands, so no split-off energy is given.", "The remaining notes are on the crystal's structure and ground state.", "Its volume ends 10% smaller than in the measured structure from which it began. The calculation leaves out thermal and zero-point expansion."]}, "run_times": {"this_property": ["r²SCAN single point, 2 runs (56 atoms): 7 s (24 k-points) and 9 s (84 k-points) on 16 vCPUs (AMD EPYC).", "r²SCAN single point with band energies, 2 runs (56 atoms, 24 k-points): 8 s (bands at 15 k-points) and 20 s (bands at 75 k-points) on 16 vCPUs (AMD EPYC).", "r²SCAN+SOC single point with band energies (56 atoms, 24 k-points, with a search for the band edges over many further k-points): 19 s on 16 vCPUs (AMD EPYC).", "Together these used 17 vCPU-minutes."]}}